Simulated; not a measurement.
{"formula": "C24H14O", "space_group": "P2_1", "property": "effective masses", "method": {"name": "r²SCAN+rVV10 without spin–orbit coupling or phonons, as the bare bands' conductivity masses, averaged over each edge's carriers at 300 K", "program": "The DFT code and BoltzTraP2 26.3.1"}, "notes": ["A carrier's mass is the harmonic mean over directions.", "The distance to the next band is the least at one k-point, among the states within 0.1 eV of the edge.", "A density-of-states mass gives the effective density of states at 300 K, and can lie under the conductivity mass where a band isn't parabolic.", "Values are capped at 50 mₑ. A heavier mass is only rough, and the interpolation's noise can make it far too light.", "Coordinates of k are in the reciprocal axes of the conventional cell.", "The remaining notes are on the crystal's structure and ground state.", "In a crystal of molecules, the gap in r²SCAN+rVV10 was typically 35 to 45% narrower than by G₀W₀ in our tests."], "caution": "Some of these results are doubtful; see the notes after them.", "values": {"electron_mass_mₑ": 6.3, "electron_masses_by_direction_mₑ": {"at 10° from [10−1]": 2.9, "along b": 10, "at 22° from [101]": 30}, "electron_density_of_states_mass_mₑ": 5.0, "effective_density_of_conduction_states_at_300_K_per_cm3": 2.8e+20, "conduction_bottom_at": "zone-boundary point k = (0.5, 0, −0.5)", "distance_to_the_next_conduction_band_eV": 0.03, "hole_mass_mₑ": 15, "hole_masses_by_direction_mₑ": {"along a": 6.8, "along b": 30, "normal to the ab plane": "over 50"}, "hole_density_of_states_mass_mₑ": 16, "effective_density_of_valence_states_at_300_K_per_cm3": 1.7e+21, "valence_top_at": "near k = (0.02, 0.27, 0.43)", "distance_to_the_next_valence_band_eV": 0.0}, "structure": {"cell": {"a": 11.006, "b": 4.86, "c": 13.529, "beta": 101.01}, "sites": [["C", "2a", 0.0031, 0.0021, 0.3024], ["C", "2a", 0.0199, 0.5, 0.1075], ["C", "2a", 0.0236, 0.164, 0.8228], ["C", "2a", 0.0591, 0.8578, 0.2317], ["C", "2a", 0.079, 0.192, 0.3622], ["C", "2a", 0.1245, 0.3953, 0.7105], ["C", "2a", 0.1416, 0.5358, 0.0911], ["C", "2a", 0.1394, 0.1916, 0.7856], ["C", "2a", 0.1802, 0.8958, 0.2161], ["C", "2a", 0.2017, 0.2387, 0.3465], ["C", "2a", 0.2203, 0.7311, 0.1428], ["C", "2a", 0.2208, 0.6828, 0.5923], ["C", "2a", 0.2261, 0.4668, 0.663], ["C", "2a", 0.2516, 0.0982, 0.2762], ["C", "2a", 0.254, 0.0496, 0.8165], ["C", "2a", 0.2715, 0.8504, 0.8936], ["C", "2a", 0.3188, 0.7414, 0.5457], ["C", "2a", 0.3393, 0.3164, 0.6892], ["C", "2a", 0.354, 0.1087, 0.7671], ["C", "2a", 0.3817, 0.7115, 0.9211], ["C", "2a", 0.4274, 0.5864, 0.5683], ["C", "2a", 0.4364, 0.3792, 0.6388], ["C", "2a", 0.4656, 0.9632, 0.7968], ["C", "2a", 0.4799, 0.7682, 0.872], ["H", "2a", 0.0349, 0.8411, 0.9356], ["H", "2a", 0.1063, 0.4537, 0.4704], ["H", "2a", 0.1389, 0.8099, 0.5763], ["H", "2a", 0.1731, 0.4043, 0.0362], ["H", "2a", 0.1969, 0.804, 0.9322], ["H", "2a", 0.2561, 0.3933, 0.3933], ["H", "2a", 0.313, 0.757, 0.1278], ["H", "2a", 0.3109, 0.9094, 0.4921], ["H", "2a", 0.3456, 0.1403, 0.2671], ["H", "2a", 0.3927, 0.5576, 0.9801], ["H", "2a", 0.4331, 0.1588, 0.1065], ["H", "2a", 0.4572, 0.5038, 0.2399], ["H", "2a", 0.5048, 0.6304, 0.5318], ["H", "2a", 0.4781, 0.7633, 0.3442], ["O", "2a", 0.0406, 0.3349, 0.4358]], "relaxed_in": "r²SCAN+rVV10", "starting_structure": "a measured one from the Crystallography Open Database"}, "ground_state": {"method": "r²SCAN+rVV10", "program": "dft", "energy_above_hull_meV_per_atom": 167, "magnetic_order": "none"}, "notes_on_the_results": {"notes": ["The valence band comes within 0.02 eV of its top at a point near k = (0.08, 0.36, 0) too.", "Holes, whose edge lies at a point near k = (0.02, 0.27, 0.43): 6.75 mₑ along a, 29.6 along b and 63 normal to the ab plane, with a harmonic mean of 15.2. Their band comes within 0.02 eV of that edge at a point near k = (0.08, 0.36, 0). Their density-of-states mass, with all bands and valleys, is 16.4 mₑ. At the edge's own wavevector, the next band lies 0.02 eV lower. Among the states within 0.1 eV of the edge, that vertical distance falls to zero.", "HSE06 puts the valence top near k = (0, 0.17, 0.5), so the holes' masses may differ from these."], "on_the_method": {"known_error": "We have no test on crystals of molecules or on bands as narrow as its electrons' and holes', whose masses depend strongly on the functional, and whose real carriers often hop as small polarons."}}, "run_times": {"this_property": ["r²SCAN+rVV10 single point with band energies, 6 runs (78 atoms, 16 k-points): from 18 s (bands at 1 k-point) to 5.6 min (bands at 320 k-points) on 16 vCPUs (Intel Xeon), summing to 17 min.", "BoltzTraP2, band interpolation and Boltzmann transport (78 atoms, 6 bands, 307 irreducible k-points): 2 s on 4 vCPUs (AMD EPYC).", "Together these used 4.6 vCPU-hours."]}}